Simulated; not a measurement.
{"formula": "Ca3Au7Si2", "space_group": "P2/m", "property": "relaxed structure and formation energy", "method": {"name": "r²SCAN", "program": "our DFT code", "known_error": "On alloys and other crystals with few anions or none in our tests, it missed measured formation enthalpies by 0.05 eV per atom and volumes by 1.5% on average. Its competing phases and elements may have used any of our builds. Put on one zero, their energies agreed within 0.13 meV per atom in nine of ten, but about one magnetic run in fifty ended in another state."}, "notes": ["A learned potential took the relaxation's first steps, and DFT finished it. No distortion of lower symmetry was looked for, except any that an order of spins or orbitals brings, so the crystal may be unstable against one.", "The values with spin–orbit coupling rest on a further run, with no atom moved. All the others leave it out. In our tests on six compounds, our DFT code and VASP differed by 0.01 eV per atom on average in the coupling's effect on the formation energy.", "The hull is built from a list of measured and predicted phases of these elements, in the same method. Most of those were relaxed by a learned potential and then loosely by DFT, which in a few left the potential's cell as it was.", "In our tests the cohesive energies of 22 transition metals missed by 0.4 eV per atom on average, and a compound carries its elements' errors in proportion.", "The states at the Fermi level are averaged over about 0.1 eV.", "A label such as Ca1 counts that element's sites, in the structure's order.", "The formation energy is relative to fcc Ca, fcc Au and diamond Si.", "Our list of phases has no other structure of this formula, so none was compared."], "values": {"formation_energy_eV_per_atom": -0.609, "energy_above_hull_meV_per_atom": 34, "cohesive_energy_eV_per_atom": 3.9, "band_gap_eV": 0.0, "states_at_fermi_level_per_eV_per_atom": 0.32, "unenhanced_sommerfeld_coefficient_mJ_per_K2_per_mol_of_atoms": 0.74, "density_g_per_cm3": 10.17, "volume_Å3_per_atom": 21.17, "magnetic_order": "none", "formation_energy_with_spin_orbit_eV_per_atom": -0.621, "band_gap_with_spin_orbit_eV": 0.0, "states_at_fermi_level_with_spin_orbit_per_eV_per_atom": 0.32, "dimensions_of_bonding": 3, "is_polar": false, "nearest_neighbours_Å": {"Au–Si": 2.41, "Au–Au": 2.72, "Ca–Au": 3.09, "Ca–Si": 3.09}, "neighbours": {"Ca1": "2 Si at 3.09 Å and 12 Au at 3.10 to 3.24 Å", "Ca2": "10 Au at 3.09 to 3.39 Å and 2 Si at 3.18 Å", "Au1": "6 Au (2 at 2.86 and 4 at 3.05 Å) and 4 Ca at 3.21 Å", "Au2": "1 Si at 2.41 Å, 2 Au at 2.72 and 2.86 Å and 6 Ca (2 at 3.28, 2 at 3.31 and 2 at 3.39 Å)", "Au3": "2 Si at 2.42 and 2.67 Å, 4 Au (2 at 2.84 and 2 at 3.05 Å) and 4 Ca (1 at 3.10, 2 at 3.23 and 1 at 3.24 Å)", "Au4": "2 Si at 2.42 Å (128° apart), 3 Au (2 at 2.84 and 1 at 2.86 Å) and 4 Ca (1 at 3.09, 2 at 3.22 and 1 at 3.35 Å)", "Si": "5 Au (1 at 2.41, 3 at 2.42 and 1 at 2.67 Å) and 3 Ca (1 at 3.09 and 2 at 3.18 Å)"}, "lowest_mixture_of_other_formulas": [{"formula": "Ca3Au9Si2", "space_group": "Pnnm", "share_of_atoms": 0.7, "formation_energy_eV_per_atom": -0.593, "structure_is_by_analogy": true}, {"formula": "Ca4Au5Si3", "space_group": "Cm", "share_of_atoms": 0.2, "formation_energy_eV_per_atom": -0.759, "structure_is_by_analogy": true}, {"formula": "Ca2Au3Si", "space_group": "Cm", "share_of_atoms": 0.1, "formation_energy_eV_per_atom": -0.764, "structure_is_by_analogy": true}], "energy_above_that_mixture_meV_per_atom": 34}, "structure": {"cell": {"a": 4.706, "b": 4.365, "c": 12.446, "beta": 96.54}, "sites": [["Ca", "1a", 0, 0, 0], ["Ca", "2n", 0.294, 0.5, 0.6377], ["Au", "1e", 0.5, 0.5, 0], ["Au", "2m", 0.2407, 0, 0.4397], ["Au", "2m", 0.4282, 0, 0.8281], ["Au", "2n", 0.1909, 0.5, 0.1848], ["Si", "2m", 0.066, 0, 0.25]], "relaxed_in": "r²SCAN", "before_relaxation": {"source": "a calculated one from the Alexandria database", "space_group": "P2/m", "cell": {"a": 4.746, "b": 4.401, "c": 12.544, "beta": 96.68}, "sites": [["Ca", "1a", 0, 0, 0], ["Ca", "2n", 0.2964, 0.5, 0.6378], ["Au", "1e", 0.5, 0.5, 0], ["Au", "2m", 0.2401, 0, 0.4396], ["Au", "2m", 0.432, 0, 0.8289], ["Au", "2n", 0.1826, 0.5, 0.1844], ["Si", "2m", 0.0629, 0, 0.2503]]}}, "notes_on_the_results": {"notes": ["The relaxed crystal is itself among the listed phases, one from Alexandria.", "No lower state came from starting with parallel spins."]}, "run_times": {"relaxation_and_ground_state": ["The learned potential PET-MAD, first guess at the structure, which DFT may not use (12 atoms): 13 s on 4 vCPUs (AMD EPYC).", "Our DFT code, r²SCAN single point, 2 runs (12 atoms): 19 s (40 k-points, spin-polarised) and 19 s (140 k-points, light settings) on 4 vCPUs (AMD EPYC).", "Our DFT code, r²SCAN single point, 3 runs (12 atoms): from 11 s (140 k-points, spin-polarised, light settings) to 14 s (336 k-points) on 16 vCPUs, summing to 38 s.", "Our DFT code, r²SCAN relaxation, 2 runs (12 atoms): 14 s (144 k-points, 5 steps) and 23 s (336 k-points, 4 steps) on 16 vCPUs (AMD EPYC).", "Our DFT code, r²SCAN single point with band energies (12 atoms, 168 k-points, bands at 232 k-points): 21 s on 16 vCPUs (AMD EPYC).", "Our DFT code, r²SCAN single point with density of states (12 atoms, 105 k-points, 840-point k-mesh for the density of states): 12 s on 16 vCPUs (AMD EPYC).", "Our DFT code, r²SCAN+SOC single point with density of states (12 atoms, 105 k-points, 840-point k-mesh for the density of states): 78 s on 16 vCPUs (AMD EPYC).", "Together these used 53 vCPU-minutes."]}}